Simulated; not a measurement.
{"formula": "MoCoP", "space_group": "Pnma", "property": "magnetic ordering temperature, exchange couplings and magnons", "method": {"name": "r²SCAN linear response, with a classical Monte Carlo", "program": "The DFT code and UppASD 6.0.2"}, "notes": ["The spins are turned slightly, with all the electrons free to relax, and the energy is mapped on E = −Σ J e·e over pairs of unit vectors, so a positive J favours parallel spins.", "The Curie–Weiss temperature is much rougher than an ordering temperature, and can have the wrong sign where couplings compete.", "A coupling's neighbours are the number of such pairs that an atom of its first site has, on average."], "caution": "Some of these results are doubtful; see the notes after them.", "values": {"curie_temperature_K": 99, "mean_field_temperature_K": 119, "curie_weiss_temperature_K": 119, "model_keeps_the_order": true, "magnon_bandwidth_meV": 239, "mean_spins_by_hirshfeld_partitioning_μB": {"Co": 0.39}, "chief_couplings": [{"pair": "Co–Co", "distance_Å": 2.62, "neighbours": 2, "J_meV": 6.43}, {"pair": "Co–Co", "distance_Å": 3.71, "neighbours": 2, "J_meV": 0.7}, {"pair": "Co–Co", "distance_Å": 3.79, "neighbours": 2, "J_meV": 0.81}, {"pair": "Co–Co", "distance_Å": 4.03, "neighbours": 4, "J_meV": 0.78}, {"pair": "Co–Co", "distance_Å": 4.65, "neighbours": 2, "J_meV": 0.59}, {"pair": "Co–Co", "distance_Å": 5.86, "neighbours": 2, "J_meV": 0.95}, {"pair": "Co–Co", "distance_Å": 6.88, "neighbours": 4, "J_meV": 0.63}]}, "structure": {"cell": {"a": 5.79, "b": 3.71, "c": 6.676}, "sites": [["Mo", "4c", 0.0315, 0.25, 0.1694], ["Co", "4c", 0.1396, 0.25, 0.5668], ["P", "4c", 0.2674, 0.25, 0.8808]], "relaxed_in": "r²SCAN", "starting_structure": "a calculated one from the Materials Project"}, "ground_state": {"method": "r²SCAN", "program": "dft", "energy_above_hull_meV_per_atom": 0, "magnetic_order": "ferromagnetic", "kind_of_order_is_decided_in_this_method": false}, "notes_on_the_results": {"notes": ["In this calculation it is a metal. The moment on Mo (0.22 μB) counts as induced, and not as a spin. Induced moments are by Hirshfeld's partitioning. The spins of Co are given the atoms' own moments, by Hirshfeld's partitioning, since the DFT code's figure for the moment that turns with each is much smaller, or of the other sign. The magnons depend on that choice, and are rough.", "All of one atom's couplings add up to: Co +30.8 meV. The model fades them out between 12 and 24 Å, and each sum is of the faded ones, though the chief couplings are given whole. Couplings that aren't listed change these sums markedly.", "In the model this order is stable against every small turn, so no spiral, canting or other order lies lower.", "Moments this small change their size as they turn, which the model leaves out, so the temperatures may be wrong by a factor of two or more.", "The magnons are from linear spin-wave theory without anisotropy, and the stiffness D of ħω = Dq² is 1870 meV Å², the geometric mean of three principal values that run from 1500 to 3000. That is an exchange stiffness A of 3.0 pJ/m. The stiffness is for the crystal's own net moment, which is 0.37 times the sum of the model's spins. With the two so far apart, neither stiffness is given as a value. The higher magnons would be broadened by the electrons' spin flips. The model holds these small moments at a fixed size, so its magnons may be far off.", "The response is on a k-mesh of 686 points, with a smearing of 0.1 eV.", "A metal's distant couplings converge slowly. In our test on 142 metals of up to 16 atoms, by the force theorem, a k-mesh 1.5 times as fine, with the couplings faded out by 36 Å, changed the mean-field temperature by a median 1%. It changed those stiffnesses and magnon speeds that we would give as values by a median 3%, and one in ten by over 14%, and it reversed the order's stability against small turns in 9 of the metals.", "The remaining notes are on the crystal's structure and ground state.", "The magnetic order is undecided, since the lowest states are too close to rank with confidence. DFT often gives a metal weak moments that the real one lacks, so this one's may not be real."]}, "run_times": {"this_property": ["r²SCAN single point (12 atoms, 108 k-points, spin-polarised, light settings): 19 s on 4 vCPUs (AMD EPYC).", "r²SCAN single point with exchange couplings (12 atoms, 686 k-points, spin-polarised): 8.5 min on 16 vCPUs (Intel Xeon).", "UppASD, classical Heisenberg Monte Carlo temperature scan with the model's ground state and spin waves (4 spins and 3,252 couplings per cell, supercells of some thousands of spins): 4.8 min on 4 vCPUs (AMD EPYC).", "Together these used 2.6 vCPU-hours."]}}